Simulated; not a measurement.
{"formula": "C13H9FN4O4", "space_group": "P-1", "property": "refractive index and optical absorption", "method": {"name": "r²SCAN+rVV10 by independent particles, moved to HSE06's gap, without excitons, local fields, phonons or spin–orbit coupling", "program": "dft", "known_error": "In our tests on three crystals of molecules or rare-gas atoms the refractive index was 6 to 9% too high, partly because their relaxed cells are denser than the measured ones."}, "notes": ["Local fields, which are strong in a molecule or a molecular ion, would lower the index most along its bonds, and can halve the birefringence, though they hardly changed a carbonate's.", "The onsets rest on HSE06's gap, which is too narrow in such crystals, and leave out excitons, which lower a real edge and so take back much of that error, or reverse it. In our two tests, that gap lay 0.3 and 0.4 eV above the measured edge of absorption.", "Coordinates of k are in the reciprocal axes of the conventional cell."], "caution": "The crystal's structure or ground state is in some doubt; see the notes after the results.", "structure": {"cell": {"a": 7.025, "b": 8.008, "c": 11.445, "alpha": 86.27, "beta": 79.35, "gamma": 71.89}, "sites": [["C", "2i", 0.0125, 0.2461, 0.2401], ["C", "2i", 0.0098, 0.6966, 0.155], ["C", "2i", 0.0144, 0.6491, 0.6624], ["C", "2i", 0.033, 0.2088, 0.7377], ["C", "2i", 0.1383, 0.2912, 0.9102], ["C", "2i", 0.1484, 0.7362, 0.8202], ["C", "2i", 0.203, 0.528, 0.6278], ["C", "2i", 0.2341, 0.0922, 0.7055], ["C", "2i", 0.3362, 0.1807, 0.8732], ["C", "2i", 0.3354, 0.614, 0.7835], ["C", "2i", 0.3679, 0.5059, 0.6854], ["C", "2i", 0.3833, 0.0788, 0.7734], ["C", "2i", 0.4373, 0.6244, 0.3537], ["H", "2i", 0.108, 0.3409, 0.3853], ["H", "2i", 0.0854, 0.8367, 0.4042], ["H", "2i", 0.1056, 0.3646, 0.9913], ["H", "2i", 0.1282, 0.8187, 0.8958], ["H", "2i", 0.1588, 0.1511, 0.2103], ["H", "2i", 0.163, 0.6122, 0.127], ["H", "2i", 0.4159, 0.6994, 0.4341], ["H", "2i", 0.4603, 0.6011, 0.8297], ["H", "2i", 0.4655, 1.0089, 0.255], ["O", "2i", 0.1737, 0.0053, 0.5318], ["O", "2i", 0.3366, 0.9257, 0.0888], ["O", "2i", 0.448, 0.286, 0.02], ["O", "2i", 0.4624, 0.8719, 0.5867], ["N", "2i", 0.1153, 0.7665, 0.328], ["N", "2i", 0.2947, 0.9832, 0.6022], ["N", "2i", 0.2973, 0.6475, 0.2905], ["N", "2i", 0.4924, 0.1798, 0.9389], ["F", "2i", 0.2281, 0.4234, 0.5345]], "relaxed_in": "r²SCAN+rVV10", "starting_structure": "a measured one from the Crystallography Open Database"}, "values": {"refractive_index_at_long_wavelengths": 2.05, "electronic_permittivity": 4.19, "refractive_index_at_589_nm": 2.4, "refractive_index_at_589_nm_by_polarisation": {"at 38° from b": 1.52, "at 39° from c": 2.33, "at 27° from a": 3.08}, "birefringence_at_long_wavelengths": 0.981, "birefringence_at_589_nm": 1.558, "abbe_number": null, "onset_of_direct_absorption_at_1_per_μm_eV": 2.43, "onset_above_band_gap_eV": 0.03, "onset_of_direct_absorption_at_10_per_μm_eV": 2.56, "direct_absorption_at_589_nm_per_μm": 0, "efficiency_of_an_ideal_solar_cell_0.5_μm_thick_by_direct_absorption_percent": 12.9}, "ground_state": {"method": "r²SCAN+rVV10", "program": "dft", "energy_above_hull_meV_per_atom": 477, "magnetic_order": "none"}, "notes_on_the_results": {"notes": ["Every transition is moved up by 0.69 eV, which makes the least direct gap 2.40 eV, as in HSE06. That is also its band gap.", "The transition across r²SCAN+rVV10's least direct gap, at the zone-boundary point k = (0.5, 0.5, 0), is forbidden or nearly so: its Kane energy 2|p|²/m is under 0.01 eV. The first transition at that point whose mean Kane energy is 1 eV or more lies 0.34 eV higher.", "Some polarisation reaches 1 per μm at 2.41 eV, and at 2.57 eV all of them do, a spread of 0.16 eV. The first polarisation lies at 49° from c and the last at 36° from b, 88° apart.", "Up to 9 eV, the mean ε₂, smoothed by 0.1 eV, has 6 peaks, of which the lowest in energy and the most prominent are 11 at 2.9 eV, 2.6 at 3.9 eV, 4.4 at 5.2 eV and 2.8 at 6.2 eV.", "The mean index rises by 1.0053 from 656 to 486 nm, for an Abbe number of 1.4, which doesn't count, since the crystal absorbs at or near those wavelengths.", "Sunlight (AM1.5G) offers 7.5 mA/cm² above the band gap of 2.40 eV, of which a film 500 nm thick on a mirror, with no reflection at its front, absorbs 6.7. With only the radiative loss of a perfect absorber with that gap, a film's efficiency would be 12.9%.", "The remaining notes are on the crystal's structure and ground state.", "Its volume ends 6% smaller than in the measured structure from which it began. The calculation leaves out thermal and zero-point expansion.", "In our tests on crystals of molecules, so narrow a gap in r²SCAN+rVV10 was typically 25 to 40% narrower than HSE06's, which may itself be too narrow."]}, "run_times": {"this_property": ["HSE06 single point with band energies (62 atoms, 18 k-points, bands at 6 k-points): 21 s on 32 vCPUs (AMD EPYC).", "r²SCAN+rVV10 single point with independent-particle optics (62 atoms, 32 k-points, 16-point k-mesh for the optics, 259 bands, k·p interpolation between the k-points): 43 s on 16 vCPUs (AMD EPYC).", "r²SCAN+rVV10 single point with independent-particle optics (62 atoms, 32 k-points, 1 k-point for the optics, 80 empty bands): 40 s on 16 vCPUs (Intel Xeon).", "Together these used 33 vCPU-minutes."]}}